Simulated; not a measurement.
{"material": "Pb in Cu", "family": "solutes and stacking faults in copper", "design": {"metal": "Cu", "solute": "Pb"}, "subject": "A solute's effect on the intrinsic stacking fault of an fcc metal", "method": "The DFT code: r²SCAN with PAW at 420 eV and Gaussian smearing of 0.2 eV, extrapolated to none. Periodic stacks of six close-packed layers of four atoms, with and without an intrinsic fault, have their atoms relaxed in a fixed cell, on a mesh of 15×15×5 k-points, or 17×17×6 in Cu. A solute's volume comes from the stress in a cube of 108 atoms, which the learned potential PET-OMat relaxes first. It has 6×6×6 k-points, or 3×3×3 where a solute off centre leaves too little symmetry, which moved three solutes' volumes by 0.3 to 0.8 Å³. Solutes from Ti to Co, Nb to Ru and Ta to Os are given a starting spin. If PET-OMat finds that a rattle lowers any stack with the solute, all four start from its rattled minima. Those stacks, and the ones with spin in Ag or Au, have 11×11×4 k-points, or 13×13×5 in Cu. Those with Fe or Co have 9×9×3, which moved their unrelaxed slopes by under 0.2 mJ/m². They are also relaxed from four random fillings of that atom's d shell, and the lowest state counts.", "check_against_measurements": {"summary": "Six pure metals' faults were compared with the medians of electron microscopy's values (among them Cockayne 1971, Stobbs 1971, Jenkins 1972, Carter 1977, Mills 1989 and Balk 2001), and the ratio between two of them was about 30% off. Five solutes' slopes were 1.6 mJ/m² off for each at.%, against 2.7 for predicting no change: Sn in Ag (Ruff 1967), and in Cu, where ours were all steeper, Al (Carter 1977 and others), Mn (Phil. Mag. A 56, 161, 1987), Zn (Howie 1961) and Ge (J. Phys. Soc. Japan 18 Suppl. II, 118, 1963), the last two being single alloys of 8 to 10 at.% that we set against other studies' pure Cu. A sixth, Mg in Al (Kritzinger 1967), whose measured change is within its own error, was missed by 36. Those slopes took the pure metal as the zero. After tests in thicker stacks the third layer replaced it, and the same five are then 0.95 mJ/m² off, which is no fresh test. Differences between solutes were tested only within Cu, while nothing checks a solute in Au or the added volume.", "properties": {"slope of the stacking-fault energy": {"bar": "missed, with an error of 1.6 mJ/m² on five solutes in Cu and Ag, which is just at the bar and beats the 2.7 of predicting no change, though counting an imprecise measurement in Al would make both about 15, and the slope's zero has since been changed", "least_change_taken_as_resolved": "2.4 mJ/m² per at.%"}}}, "limits": "All is at 0 K. The solute takes the place of a metal atom and lies at random, so it doesn't gather at the fault, and whether it would dissolve or precipitate isn't tested. Each solute has six images of itself two bond lengths away in its layer, with their spins parallel. The third layer is the slope's zero, which leaves out whatever the solute does from afar, as by swelling the lattice. For six solutes in Cu, five of them picked since their third layer lay far from the pure metal's value, stacks of twelve layers gave slopes within 1.0 mJ/m² of these with their own farthest layer as the zero, and within 2.6 with the pure metal as the zero. All four slopes that were checked in Cu were 0.4 to 1.2 mJ/m² too negative, so the sign of a slope smaller than that is unsure. Lower states are sought only in the stacks with Fe or Co, from four other starts, which may miss one. Any other cell with spin starts from one state.", "values": [{"property": "volume that one dissolved atom adds", "value": 14.297, "unit": "Å³"}, {"property": "stacking-fault energy of the pure metal", "value": 51.074, "unit": "mJ/m²"}, {"property": "slope of the stacking-fault energy", "value": -6.24, "unit": "mJ/m² per at.%"}], "report": "Cu is fcc here, with a = 3.577 Å and a bulk modulus of 163 GPa.\nIn the grain, Pb (in place of one Cu, 12 neighbours at 2.65 Å and the next at 3.59) changes the volume by +14.30 Å³, or +125% of one Cu atom's. The learned potential PET-OMat relaxed that cell, and r²SCAN's forces on it were too small to ask for a further step.\nAt 0 K, the intrinsic stacking fault of pure Cu costs 51.1 mJ/m². With Pb as a quarter of the first, second or third layer from the fault, it costs -0.7, 28.0 or 52.6. In so thin a stack the solute's images can shift all three alike, so the third is taken as the zero. A random solution has the first two's differences from it on both sides of the fault, so each at.% changes the fault's energy by -6.24 mJ/m².", "cells": [{"cell": "clean grain", "dft_version": "0.2.0", "k_mesh": [6, 6, 6], "energy_eV": -716173.368090774, "stress_GPa": [[-0.0239, 0.0, -0.0], [0.0, -0.0239, -0.0], [-0.0, -0.0, -0.0239]], "total_site_moment_bohr_magnetons": 0.0, "start_made_by": "the ideal lattice", "start_angstrom": {"symbols": ["Cu", "Cu", "Cu", "Cu", "Cu", "Cu", "Cu", "Cu", "Cu", "Cu", "Cu", "Cu", "Cu", "Cu", "Cu", "Cu", "Cu", "Cu", "Cu", "Cu", "Cu", "Cu", "Cu", "Cu", "Cu", "Cu", "Cu", "Cu", "Cu", "Cu", "Cu", "Cu", "Cu", "Cu", "Cu", "Cu", "Cu", "Cu", "Cu", "Cu", "Cu", "Cu", "Cu", "Cu", "Cu", "Cu", "Cu", "Cu", "Cu", "Cu", "Cu", "Cu", "Cu", "Cu", "Cu", "Cu", "Cu", "Cu", "Cu", "Cu", "Cu", "Cu", "Cu", "Cu", "Cu", "Cu", "Cu", "Cu", "Cu", "Cu", "Cu", "Cu", "Cu", "Cu", "Cu", "Cu", "Cu", "Cu", "Cu", "Cu", "Cu", "Cu", "Cu", "Cu", "Cu", "Cu", "Cu", "Cu", "Cu", "Cu", "Cu", "Cu", "Cu", "Cu", "Cu", "Cu", "Cu", "Cu", "Cu", "Cu", "Cu", "Cu", "Cu", "Cu", "Cu", "Cu", "Cu", "Cu"], "cell": [[10.7304, 0.0, 0.0], [0.0, 10.7304, 0.0], [0.0, 0.0, 10.7304]], "positions": [[0.0, 0.0, 0.0], [0.0, 1.7884, 1.7884], [1.7884, 0.0, 1.7884], [1.7884, 1.7884, 0.0], [0.0, 0.0, 3.5768], [0.0, 1.7884, 5.3652], [1.7884, 0.0, 5.3652], [1.7884, 1.7884, 3.5768], [0.0, 0.0, 7.1536], [0.0, 1.7884, 8.942], [1.7884, 0.0, 8.942], [1.7884, 1.7884, 7.1536], [0.0, 3.5768, 0.0], [0.0, 5.3652, 1.7884], [1.7884, 3.5768, 1.7884], [1.7884, 5.3652, 0.0], [0.0, 3.5768, 3.5768], [0.0, 5.3652, 5.3652], [1.7884, 3.5768, 5.3652], [1.7884, 5.3652, 3.5768], [0.0, 3.5768, 7.1536], [0.0, 5.3652, 8.942], [1.7884, 3.5768, 8.942], [1.7884, 5.3652, 7.1536], [0.0, 7.1536, 0.0], [0.0, 8.942, 1.7884], [1.7884, 7.1536, 1.7884], [1.7884, 8.942, 0.0], [0.0, 7.1536, 3.5768], [0.0, 8.942, 5.3652], [1.7884, 7.1536, 5.3652], [1.7884, 8.942, 3.5768], [0.0, 7.1536, 7.1536], [0.0, 8.942, 8.942], [1.7884, 7.1536, 8.942], [1.7884, 8.942, 7.1536], [3.5768, 0.0, 0.0], [3.5768, 1.7884, 1.7884], [5.3652, 0.0, 1.7884], [5.3652, 1.7884, 0.0], [3.5768, 0.0, 3.5768], [3.5768, 1.7884, 5.3652], [5.3652, 0.0, 5.3652], [5.3652, 1.7884, 3.5768], [3.5768, 0.0, 7.1536], [3.5768, 1.7884, 8.942], [5.3652, 0.0, 8.942], [5.3652, 1.7884, 7.1536], [3.5768, 3.5768, 0.0], [3.5768, 5.3652, 1.7884], [5.3652, 3.5768, 1.7884], [5.3652, 5.3652, 0.0], [3.5768, 3.5768, 3.5768], [3.5768, 5.3652, 5.3652], [5.3652, 3.5768, 5.3652], [5.3652, 5.3652, 3.5768], [3.5768, 3.5768, 7.1536], [3.5768, 5.3652, 8.942], [5.3652, 3.5768, 8.942], [5.3652, 5.3652, 7.1536], [3.5768, 7.1536, 0.0], [3.5768, 8.942, 1.7884], [5.3652, 7.1536, 1.7884], [5.3652, 8.942, 0.0], [3.5768, 7.1536, 3.5768], [3.5768, 8.942, 5.3652], [5.3652, 7.1536, 5.3652], [5.3652, 8.942, 3.5768], [3.5768, 7.1536, 7.1536], [3.5768, 8.942, 8.942], [5.3652, 7.1536, 8.942], [5.3652, 8.942, 7.1536], [7.1536, 0.0, 0.0], [7.1536, 1.7884, 1.7884], [8.942, 0.0, 1.7884], [8.942, 1.7884, 0.0], [7.1536, 0.0, 3.5768], [7.1536, 1.7884, 5.3652], [8.942, 0.0, 5.3652], [8.942, 1.7884, 3.5768], [7.1536, 0.0, 7.1536], [7.1536, 1.7884, 8.942], [8.942, 0.0, 8.942], [8.942, 1.7884, 7.1536], [7.1536, 3.5768, 0.0], [7.1536, 5.3652, 1.7884], [8.942, 3.5768, 1.7884], [8.942, 5.3652, 0.0], [7.1536, 3.5768, 3.5768], [7.1536, 5.3652, 5.3652], [8.942, 3.5768, 5.3652], [8.942, 5.3652, 3.5768], [7.1536, 3.5768, 7.1536], [7.1536, 5.3652, 8.942], [8.942, 3.5768, 8.942], [8.942, 5.3652, 7.1536], [7.1536, 7.1536, 0.0], [7.1536, 8.942, 1.7884], [8.942, 7.1536, 1.7884], [8.942, 8.942, 0.0], [7.1536, 7.1536, 3.5768], [7.1536, 8.942, 5.3652], [8.942, 7.1536, 5.3652], [8.942, 8.942, 3.5768], [7.1536, 7.1536, 7.1536], [7.1536, 8.942, 8.942], [8.942, 7.1536, 8.942], [8.942, 8.942, 7.1536]]}, "relaxed_by_dft_angstrom": {"symbols": ["Cu", "Cu", "Cu", "Cu", "Cu", "Cu", "Cu", "Cu", "Cu", "Cu", "Cu", "Cu", "Cu", "Cu", "Cu", "Cu", "Cu", "Cu", "Cu", "Cu", "Cu", "Cu", "Cu", "Cu", "Cu", "Cu", "Cu", "Cu", "Cu", "Cu", "Cu", "Cu", "Cu", "Cu", "Cu", "Cu", "Cu", "Cu", "Cu", "Cu", "Cu", "Cu", "Cu", "Cu", "Cu", "Cu", "Cu", "Cu", "Cu", "Cu", "Cu", "Cu", "Cu", "Cu", "Cu", "Cu", "Cu", "Cu", "Cu", "Cu", "Cu", "Cu", "Cu", "Cu", "Cu", "Cu", "Cu", "Cu", "Cu", "Cu", "Cu", "Cu", "Cu", "Cu", "Cu", "Cu", "Cu", "Cu", "Cu", "Cu", "Cu", "Cu", "Cu", "Cu", "Cu", "Cu", "Cu", "Cu", "Cu", "Cu", "Cu", "Cu", "Cu", "Cu", "Cu", "Cu", "Cu", "Cu", "Cu", "Cu", "Cu", "Cu", "Cu", "Cu", "Cu", "Cu", "Cu", "Cu"], "cell": [[10.7304, 0.0, 0.0], [0.0, 10.7304, 0.0], [0.0, 0.0, 10.7304]], "positions": [[-0.0, -0.0, -0.0], [-0.0, 1.7884, 1.7884], [1.7884, -0.0, 1.7884], [1.7884, 1.7884, -0.0], [-0.0, -0.0, 3.5768], [-0.0, 1.7884, 5.3652], [1.7884, -0.0, 5.3652], [1.7884, 1.7884, 3.5768], [-0.0, -0.0, 7.1536], [-0.0, 1.7884, 8.942], [1.7884, -0.0, 8.942], [1.7884, 1.7884, 7.1536], [-0.0, 3.5768, -0.0], [-0.0, 5.3652, 1.7884], [1.7884, 3.5768, 1.7884], [1.7884, 5.3652, -0.0], [-0.0, 3.5768, 3.5768], [-0.0, 5.3652, 5.3652], [1.7884, 3.5768, 5.3652], [1.7884, 5.3652, 3.5768], [-0.0, 3.5768, 7.1536], [-0.0, 5.3652, 8.942], [1.7884, 3.5768, 8.942], [1.7884, 5.3652, 7.1536], [-0.0, 7.1536, -0.0], [-0.0, 8.942, 1.7884], [1.7884, 7.1536, 1.7884], [1.7884, 8.942, -0.0], [-0.0, 7.1536, 3.5768], [-0.0, 8.942, 5.3652], [1.7884, 7.1536, 5.3652], [1.7884, 8.942, 3.5768], [-0.0, 7.1536, 7.1536], [-0.0, 8.942, 8.942], [1.7884, 7.1536, 8.942], [1.7884, 8.942, 7.1536], [3.5768, -0.0, -0.0], [3.5768, 1.7884, 1.7884], [5.3652, -0.0, 1.7884], [5.3652, 1.7884, -0.0], [3.5768, -0.0, 3.5768], [3.5768, 1.7884, 5.3652], [5.3652, -0.0, 5.3652], [5.3652, 1.7884, 3.5768], [3.5768, -0.0, 7.1536], [3.5768, 1.7884, 8.942], [5.3652, -0.0, 8.942], [5.3652, 1.7884, 7.1536], [3.5768, 3.5768, -0.0], [3.5768, 5.3652, 1.7884], [5.3652, 3.5768, 1.7884], [5.3652, 5.3652, -0.0], [3.5768, 3.5768, 3.5768], [3.5768, 5.3652, 5.3652], [5.3652, 3.5768, 5.3652], [5.3652, 5.3652, 3.5768], [3.5768, 3.5768, 7.1536], [3.5768, 5.3652, 8.942], [5.3652, 3.5768, 8.942], [5.3652, 5.3652, 7.1536], [3.5768, 7.1536, -0.0], [3.5768, 8.942, 1.7884], [5.3652, 7.1536, 1.7884], [5.3652, 8.942, -0.0], [3.5768, 7.1536, 3.5768], [3.5768, 8.942, 5.3652], [5.3652, 7.1536, 5.3652], [5.3652, 8.942, 3.5768], [3.5768, 7.1536, 7.1536], [3.5768, 8.942, 8.942], [5.3652, 7.1536, 8.942], [5.3652, 8.942, 7.1536], [7.1536, -0.0, -0.0], [7.1536, 1.7884, 1.7884], [8.942, -0.0, 1.7884], [8.942, 1.7884, -0.0], [7.1536, -0.0, 3.5768], [7.1536, 1.7884, 5.3652], [8.942, -0.0, 5.3652], [8.942, 1.7884, 3.5768], [7.1536, -0.0, 7.1536], [7.1536, 1.7884, 8.942], [8.942, -0.0, 8.942], [8.942, 1.7884, 7.1536], [7.1536, 3.5768, -0.0], [7.1536, 5.3652, 1.7884], [8.942, 3.5768, 1.7884], [8.942, 5.3652, -0.0], [7.1536, 3.5768, 3.5768], [7.1536, 5.3652, 5.3652], [8.942, 3.5768, 5.3652], [8.942, 5.3652, 3.5768], [7.1536, 3.5768, 7.1536], [7.1536, 5.3652, 8.942], [8.942, 3.5768, 8.942], [8.942, 5.3652, 7.1536], [7.1536, 7.1536, -0.0], [7.1536, 8.942, 1.7884], [8.942, 7.1536, 1.7884], [8.942, 8.942, -0.0], [7.1536, 7.1536, 3.5768], [7.1536, 8.942, 5.3652], [8.942, 7.1536, 5.3652], [8.942, 8.942, 3.5768], [7.1536, 7.1536, 7.1536], [7.1536, 8.942, 8.942], [8.942, 7.1536, 8.942], [8.942, 8.942, 7.1536]]}}, {"cell": "grain with one Pb", "site": "in place of one Cu, 12 neighbours at 2.65 Å and the next at 3.59", "energy_from_the_grain_eV": 0.0, "k_mesh": [6, 6, 6], "energy_eV": -721461.3502761393, "stress_GPa": [[-1.9124, 0.0, 0.0], [0.0, -1.9124, -0.0], [0.0, -0.0, -1.9124]], "total_site_moment_bohr_magnetons": 0.0, "start_made_by": "relaxation in the learned potential PET-OMat", "start_angstrom": {"symbols": ["Pb", "Cu", "Cu", "Cu", "Cu", "Cu", "Cu", "Cu", "Cu", "Cu", "Cu", "Cu", "Cu", "Cu", "Cu", "Cu", "Cu", "Cu", "Cu", "Cu", "Cu", "Cu", "Cu", "Cu", "Cu", "Cu", "Cu", "Cu", "Cu", "Cu", "Cu", "Cu", "Cu", "Cu", "Cu", "Cu", "Cu", "Cu", "Cu", "Cu", "Cu", "Cu", "Cu", "Cu", "Cu", "Cu", "Cu", "Cu", "Cu", "Cu", "Cu", "Cu", "Cu", "Cu", "Cu", "Cu", "Cu", "Cu", "Cu", "Cu", "Cu", "Cu", "Cu", "Cu", "Cu", "Cu", "Cu", "Cu", "Cu", "Cu", "Cu", "Cu", "Cu", "Cu", "Cu", "Cu", "Cu", "Cu", "Cu", "Cu", "Cu", "Cu", "Cu", "Cu", "Cu", "Cu", "Cu", "Cu", "Cu", "Cu", "Cu", "Cu", "Cu", "Cu", "Cu", "Cu", "Cu", "Cu", "Cu", "Cu", "Cu", "Cu", "Cu", "Cu", "Cu", "Cu", "Cu", "Cu"], "cell": [[10.7304, 0.0, 0.0], [0.0, 10.7304, 0.0], [0.0, 0.0, 10.7304]], "positions": [[0.001142, 0.002503, 0.005775], [0.001142, 1.876816, 1.880088], [1.875455, 0.002503, 1.880088], [1.875455, 1.876816, 0.005775], [0.001142, 0.002503, 3.598922], [0.001142, 1.79776, 5.370975], [1.796399, 0.002503, 5.370975], [1.804184, 1.805546, 3.604921], [0.001142, 0.002503, 7.143028], [0.001142, 1.876816, 8.861862], [1.875455, 0.002503, 8.861862], [1.804184, 1.805546, 7.137029], [0.001142, 3.59565, 0.005775], [0.001142, 5.367703, 1.801032], [1.804184, 3.601649, 1.808818], [1.796399, 5.367703, 0.005775], [0.001142, 3.606721, 3.609994], [0.001142, 5.367703, 5.370975], [1.798729, 3.588179, 5.370975], [1.798729, 5.367703, 3.591451], [0.001142, 3.606721, 7.131957], [0.001142, 5.367703, 8.940918], [1.804184, 3.601649, 8.933132], [1.798729, 5.367703, 7.1505], [0.001142, 7.139756, 0.005775], [0.001142, 8.85859, 1.880088], [1.804184, 7.133757, 1.808818], [1.875455, 8.85859, 0.005775], [0.001142, 7.128685, 3.609994], [0.001142, 8.937646, 5.370975], [1.798729, 7.147227, 5.370975], [1.804184, 8.92986, 3.604921], [0.001142, 7.128685, 7.131957], [0.001142, 8.85859, 8.861862], [1.804184, 7.133757, 8.933132], [1.804184, 8.92986, 7.137029], [3.594289, 0.002503, 0.005775], [3.600288, 1.805546, 1.808818], [5.366342, 0.002503, 1.801032], [5.366342, 1.79776, 0.005775], [3.60536, 0.002503, 3.609994], [3.586817, 1.800091, 5.370975], [5.366342, 0.002503, 5.370975], [5.366342, 1.800091, 3.591451], [3.60536, 0.002503, 7.131957], [3.600288, 1.805546, 8.933132], [5.366342, 0.002503, 8.940918], [5.366342, 1.800091, 7.1505], [3.60536, 3.606721, 0.005775], [3.586817, 5.367703, 1.803363], [5.366342, 3.588179, 1.803363], [5.366342, 5.367703, 0.005775], [3.585931, 3.587292, 3.590564], [3.584323, 5.367703, 5.370975], [5.366342, 3.585684, 5.370975], [5.366342, 5.367703, 3.588957], [3.585931, 3.587292, 7.151386], [3.586817, 5.367703, 8.938588], [5.366342, 3.588179, 8.938588], [5.366342, 5.367703, 7.152994], [3.60536, 7.128685, 0.005775], [3.600288, 8.92986, 1.808818], [5.366342, 7.147227, 1.803363], [5.366342, 8.937646, 0.005775], [3.585931, 7.148114, 3.590564], [3.586817, 8.935315, 5.370975], [5.366342, 7.149722, 5.370975], [5.366342, 8.935315, 3.591451], [3.585931, 7.148114, 7.151386], [3.600288, 8.92986, 8.933132], [5.366342, 7.147227, 8.938588], [5.366342, 8.935315, 7.1505], [7.138394, 0.002503, 0.005775], [7.132395, 1.805546, 1.808818], [8.857228, 0.002503, 1.880088], [8.857228, 1.876816, 0.005775], [7.127323, 0.002503, 3.609994], [7.145866, 1.800091, 5.370975], [8.936284, 0.002503, 5.370975], [8.928499, 1.805546, 3.604921], [7.127323, 0.002503, 7.131957], [7.132395, 1.805546, 8.933132], [8.857228, 0.002503, 8.861862], [8.928499, 1.805546, 7.137029], [7.127323, 3.606721, 0.005775], [7.145866, 5.367703, 1.803363], [8.928499, 3.601649, 1.808818], [8.936284, 5.367703, 0.005775], [7.146752, 3.587292, 3.590564], [7.14836, 5.367703, 5.370975], [8.933954, 3.588179, 5.370975], [8.933954, 5.367703, 3.591451], [7.146752, 3.587292, 7.151386], [7.145866, 5.367703, 8.938588], [8.928499, 3.601649, 8.933132], [8.933954, 5.367703, 7.1505], [7.127323, 7.128685, 0.005775], [7.132395, 8.92986, 1.808818], [8.928499, 7.133757, 1.808818], [8.857228, 8.85859, 0.005775], [7.146752, 7.148114, 3.590564], [7.145866, 8.935315, 5.370975], [8.933954, 7.147227, 5.370975], [8.928499, 8.92986, 3.604921], [7.146752, 7.148114, 7.151386], [7.132395, 8.92986, 8.933132], [8.928499, 7.133757, 8.933132], [8.928499, 8.92986, 7.137029]]}, "relaxed_by_dft_angstrom": {"symbols": ["Pb", "Cu", "Cu", "Cu", "Cu", "Cu", "Cu", "Cu", "Cu", "Cu", "Cu", "Cu", "Cu", "Cu", "Cu", "Cu", "Cu", "Cu", "Cu", "Cu", "Cu", "Cu", "Cu", "Cu", "Cu", "Cu", "Cu", "Cu", "Cu", "Cu", "Cu", "Cu", "Cu", "Cu", "Cu", "Cu", "Cu", "Cu", "Cu", "Cu", "Cu", "Cu", "Cu", "Cu", "Cu", "Cu", "Cu", "Cu", "Cu", "Cu", "Cu", "Cu", "Cu", "Cu", "Cu", "Cu", "Cu", "Cu", "Cu", "Cu", "Cu", "Cu", "Cu", "Cu", "Cu", "Cu", "Cu", "Cu", "Cu", "Cu", "Cu", "Cu", "Cu", "Cu", "Cu", "Cu", "Cu", "Cu", "Cu", "Cu", "Cu", "Cu", "Cu", "Cu", "Cu", "Cu", "Cu", "Cu", "Cu", "Cu", "Cu", "Cu", "Cu", "Cu", "Cu", "Cu", "Cu", "Cu", "Cu", "Cu", "Cu", "Cu", "Cu", "Cu", "Cu", "Cu", "Cu", "Cu"], "cell": [[10.7304, 0.0, 0.0], [0.0, 10.7304, 0.0], [0.0, 0.0, 10.7304]], "positions": [[0.001142, 0.002503, 0.005775], [0.001142, 1.876816, 1.880088], [1.875455, 0.002503, 1.880088], [1.875455, 1.876816, 0.005775], [0.001142, 0.002503, 3.598922], [0.001142, 1.79776, 5.370975], [1.796399, 0.002503, 5.370975], [1.804184, 1.805546, 3.604921], [0.001142, 0.002503, 7.143028], [0.001142, 1.876816, 8.861862], [1.875455, 0.002503, 8.861862], [1.804184, 1.805546, 7.137029], [0.001142, 3.59565, 0.005775], [0.001142, 5.367703, 1.801032], [1.804184, 3.601649, 1.808818], [1.796399, 5.367703, 0.005775], [0.001142, 3.606721, 3.609993], [0.001142, 5.367703, 5.370975], [1.798729, 3.588179, 5.370975], [1.798729, 5.367703, 3.591451], [0.001142, 3.606721, 7.131957], [0.001142, 5.367703, 8.940918], [1.804184, 3.601649, 8.933132], [1.798729, 5.367703, 7.150499], [0.001142, 7.139756, 0.005775], [0.001142, 8.85859, 1.880088], [1.804184, 7.133757, 1.808818], [1.875455, 8.85859, 0.005775], [0.001142, 7.128685, 3.609993], [0.001142, 8.937646, 5.370975], [1.798729, 7.147227, 5.370975], [1.804184, 8.92986, 3.604921], [0.001142, 7.128685, 7.131957], [0.001142, 8.85859, 8.861862], [1.804184, 7.133757, 8.933132], [1.804184, 8.92986, 7.137029], [3.594289, 0.002503, 0.005775], [3.600288, 1.805546, 1.808818], [5.366342, 0.002503, 1.801032], [5.366342, 1.79776, 0.005775], [3.60536, 0.002503, 3.609993], [3.586817, 1.800091, 5.370975], [5.366342, 0.002503, 5.370975], [5.366342, 1.800091, 3.591451], [3.60536, 0.002503, 7.131957], [3.600288, 1.805546, 8.933132], [5.366342, 0.002503, 8.940918], [5.366342, 1.800091, 7.150499], [3.60536, 3.606721, 0.005775], [3.586817, 5.367703, 1.803363], [5.366342, 3.588179, 1.803363], [5.366342, 5.367703, 0.005775], [3.585931, 3.587292, 3.590564], [3.584323, 5.367703, 5.370975], [5.366342, 3.585684, 5.370975], [5.366342, 5.367703, 3.588956], [3.585931, 3.587292, 7.151386], [3.586817, 5.367703, 8.938587], [5.366342, 3.588179, 8.938587], [5.366342, 5.367703, 7.152994], [3.60536, 7.128685, 0.005775], [3.600288, 8.92986, 1.808818], [5.366342, 7.147227, 1.803363], [5.366342, 8.937646, 0.005775], [3.585931, 7.148114, 3.590564], [3.586817, 8.935315, 5.370975], [5.366342, 7.149722, 5.370975], [5.366342, 8.935315, 3.591451], [3.585931, 7.148114, 7.151386], [3.600288, 8.92986, 8.933132], [5.366342, 7.147227, 8.938587], [5.366342, 8.935315, 7.150499], [7.138394, 0.002503, 0.005775], [7.132396, 1.805546, 1.808818], [8.857228, 0.002503, 1.880088], [8.857228, 1.876816, 0.005775], [7.127323, 0.002503, 3.609993], [7.145866, 1.800091, 5.370975], [8.936284, 0.002503, 5.370975], [8.928499, 1.805546, 3.604921], [7.127323, 0.002503, 7.131957], [7.132396, 1.805546, 8.933132], [8.857228, 0.002503, 8.861862], [8.928499, 1.805546, 7.137029], [7.127323, 3.606721, 0.005775], [7.145866, 5.367703, 1.803363], [8.928499, 3.601649, 1.808818], [8.936284, 5.367703, 0.005775], [7.146752, 3.587292, 3.590564], [7.14836, 5.367703, 5.370975], [8.933954, 3.588179, 5.370975], [8.933954, 5.367703, 3.591451], [7.146752, 3.587292, 7.151386], [7.145866, 5.367703, 8.938587], [8.928499, 3.601649, 8.933132], [8.933954, 5.367703, 7.150499], [7.127323, 7.128685, 0.005775], [7.132396, 8.92986, 1.808818], [8.928499, 7.133757, 1.808818], [8.857228, 8.85859, 0.005775], [7.146752, 7.148114, 3.590564], [7.145866, 8.935315, 5.370975], [8.933954, 7.147227, 5.370975], [8.928499, 8.92986, 3.604921], [7.146752, 7.148114, 7.151386], [7.132396, 8.92986, 8.933132], [8.928499, 7.133757, 8.933132], [8.928499, 8.92986, 7.137029]]}}, {"cell": "close-packed stack, pure, with no fault", "dft_version": "0.2.0", "k_mesh": [17, 17, 6], "energy_eV": -159149.63501118048, "stress_GPa": [[0.0188, -0.0, 0.0], [-0.0, 0.0188, -0.0], [0.0, -0.0, -0.026]], "total_site_moment_bohr_magnetons": 0.0, "start_made_by": "the ideal lattice", "start_angstrom": {"symbols": ["Cu", "Cu", "Cu", "Cu", "Cu", "Cu", "Cu", "Cu", "Cu", "Cu", "Cu", "Cu", "Cu", "Cu", "Cu", "Cu", "Cu", "Cu", "Cu", "Cu", "Cu", "Cu", "Cu", "Cu"], "cell": [[5.058642, -0.0, 0.0], [2.529321, 4.380912, 0.0], [0.0, -0.0, 12.391091]], "positions": [[0.0, 0.0, 0.0], [1.26466, 2.190456, 0.0], [2.529321, -0.0, 0.0], [3.793981, 2.190456, 0.0], [1.26466, 0.730152, 2.065182], [2.529321, 2.920608, 2.065182], [3.793981, 0.730152, 2.065182], [5.058642, 2.920608, 2.065182], [2.529321, 1.460304, 4.130364], [3.793981, 3.65076, 4.130364], [5.058642, 1.460304, 4.130364], [6.323302, 3.65076, 4.130364], [3.793981, 2.190456, 6.195546], [2.529321, -0.0, 6.195546], [1.26466, 2.190456, 6.195546], [0.0, -0.0, 6.195546], [5.058642, 2.920608, 8.260728], [3.793981, 0.730152, 8.260728], [2.529321, 2.920608, 8.260728], [1.26466, 0.730152, 8.260728], [6.323302, 3.65076, 10.32591], [5.058642, 1.460304, 10.32591], [3.793981, 3.65076, 10.32591], [2.529321, 1.460304, 10.32591]]}, "relaxed_by_dft_angstrom": {"symbols": ["Cu", "Cu", "Cu", "Cu", "Cu", "Cu", "Cu", "Cu", "Cu", "Cu", "Cu", "Cu", "Cu", "Cu", "Cu", "Cu", "Cu", "Cu", "Cu", "Cu", "Cu", "Cu", "Cu", "Cu"], "cell": [[5.058642, 0.0, 0.0], [2.529321, 4.380912, 0.0], [0.0, 0.0, 12.391091]], "positions": [[-0.0, -0.0, 0.0], [1.26466, 2.190456, 0.0], [2.529321, -0.0, 0.0], [3.793981, 2.190456, 0.0], [1.26466, 0.730152, 2.065182], [2.529321, 2.920608, 2.065182], [3.793981, 0.730152, 2.065182], [5.058642, 2.920608, 2.065182], [2.529321, 1.460304, 4.130364], [3.793981, 3.65076, 4.130364], [5.058642, 1.460304, 4.130364], [6.323302, 3.65076, 4.130364], [3.793981, 2.190456, 6.195546], [2.529321, -0.0, 6.195546], [1.26466, 2.190456, 6.195546], [-0.0, -0.0, 6.195546], [5.058642, 2.920608, 8.260728], [3.793981, 0.730152, 8.260728], [2.529321, 2.920608, 8.260728], [1.26466, 0.730152, 8.260728], [6.323302, 3.65076, 10.32591], [5.058642, 1.460304, 10.32591], [3.793981, 3.65076, 10.32591], [2.529321, 1.460304, 10.32591]]}}, {"cell": "close-packed stack, pure, with a fault", "dft_version": "0.2.0", "k_mesh": [17, 17, 6], "energy_eV": -159149.56436518327, "stress_GPa": [[0.0863, -0.001, 0.0045], [-0.001, 0.0851, -0.0026], [0.0045, -0.0026, -0.3107]], "total_site_moment_bohr_magnetons": 0.0, "start_made_by": "the ideal lattice", "start_angstrom": {"symbols": ["Cu", "Cu", "Cu", "Cu", "Cu", "Cu", "Cu", "Cu", "Cu", "Cu", "Cu", "Cu", "Cu", "Cu", "Cu", "Cu", "Cu", "Cu", "Cu", "Cu", "Cu", "Cu", "Cu", "Cu"], "cell": [[5.058642, -0.0, 0.0], [2.529321, 4.380912, 0.0], [-1.26466, 0.730152, 12.391091]], "positions": [[0.0, 0.0, 0.0], [1.26466, 2.190456, 0.0], [2.529321, -0.0, 0.0], [3.793981, 2.190456, 0.0], [1.26466, 0.730152, 2.065182], [2.529321, 2.920608, 2.065182], [3.793981, 0.730152, 2.065182], [5.058642, 2.920608, 2.065182], [2.529321, 1.460304, 4.130364], [3.793981, 3.65076, 4.130364], [5.058642, 1.460304, 4.130364], [6.323302, 3.65076, 4.130364], [3.793981, 2.190456, 6.195546], [5.058642, 4.380912, 6.195546], [1.26466, 2.190456, 6.195546], [2.529321, 4.380912, 6.195546], [5.058642, 2.920608, 8.260728], [3.793981, 0.730152, 8.260728], [2.529321, 2.920608, 8.260728], [1.26466, 0.730152, 8.260728], [1.26466, 3.65076, 10.32591], [0.0, 1.460304, 10.32591], [3.793981, 3.65076, 10.32591], [2.529321, 1.460304, 10.32591]]}, "relaxed_by_dft_angstrom": {"symbols": ["Cu", "Cu", "Cu", "Cu", "Cu", "Cu", "Cu", "Cu", "Cu", "Cu", "Cu", "Cu", "Cu", "Cu", "Cu", "Cu", "Cu", "Cu", "Cu", "Cu", "Cu", "Cu", "Cu", "Cu"], "cell": [[5.058642, 0.0, 0.0], [2.529321, 4.380912, 0.0], [-1.26466, 0.730152, 12.391091]], "positions": [[2.9e-05, -1.7e-05, 0.003569], [1.264689, 2.190439, 0.003569], [2.52935, -1.7e-05, 0.003569], [3.79401, 2.190439, 0.003569], [1.264682, 0.730139, 2.069665], [2.529342, 2.920595, 2.069665], [3.794003, 0.730139, 2.069665], [5.058663, 2.920595, 2.069665], [2.52933, 1.460299, 4.131481], [3.793991, 3.650755, 4.131481], [5.058651, 1.460299, 4.131481], [6.323312, 3.650755, 4.131481], [3.793972, 2.190461, 6.194429], [5.058632, 4.380917, 6.194429], [1.264651, 2.190461, 6.194429], [2.529311, 4.380917, 6.194429], [5.05862, 2.920621, 8.256245], [3.79396, 0.730165, 8.256245], [2.529299, 2.920621, 8.256245], [1.264639, 0.730165, 8.256245], [1.264631, 3.650777, 10.322341], [-2.9e-05, 1.460321, 10.322341], [3.793952, 3.650777, 10.322341], [2.529292, 1.460321, 10.322341]]}}, {"cell": "close-packed stack, one Pb, with no fault", "k_mesh": [17, 17, 6], "energy_eV": -164437.54459105126, "stress_GPa": [[-0.2178, 0.0, 0.0], [0.0, -0.2178, 0.0], [0.0, 0.0, 0.0009]], "total_site_moment_bohr_magnetons": 0.0, "start_made_by": "the ideal lattice", "start_angstrom": {"symbols": ["Pb", "Cu", "Cu", "Cu", "Cu", "Cu", "Cu", "Cu", "Cu", "Cu", "Cu", "Cu", "Cu", "Cu", "Cu", "Cu", "Cu", "Cu", "Cu", "Cu", "Cu", "Cu", "Cu", "Cu"], "cell": [[5.144909, 0.0, -0.0], [2.572454, 4.455622, -0.0], [0.0, 0.0, 12.602402]], "positions": [[0.0, 0.0, 0.0], [1.286227, 2.227811, -0.0], [2.572454, 0.0, -0.0], [3.858682, 2.227811, -0.0], [1.286227, 0.742604, 2.1004], [2.572454, 2.970415, 2.1004], [3.858682, 0.742604, 2.1004], [5.144909, 2.970415, 2.1004], [2.572454, 1.485207, 4.200801], [3.858682, 3.713018, 4.200801], [5.144909, 1.485207, 4.200801], [6.431136, 3.713018, 4.200801], [3.858682, 2.227811, 6.301201], [2.572454, 0.0, 6.301201], [1.286227, 2.227811, 6.301201], [0.0, 0.0, 6.301201], [5.144909, 2.970415, 8.401601], [3.858682, 0.742604, 8.401601], [2.572454, 2.970415, 8.401601], [1.286227, 0.742604, 8.401601], [6.431136, 3.713018, 10.502001], [5.144909, 1.485207, 10.502001], [3.858682, 3.713018, 10.502001], [2.572454, 1.485207, 10.502001]]}, "relaxed_by_dft_angstrom": {"symbols": ["Pb", "Cu", "Cu", "Cu", "Cu", "Cu", "Cu", "Cu", "Cu", "Cu", "Cu", "Cu", "Cu", "Cu", "Cu", "Cu", "Cu", "Cu", "Cu", "Cu", "Cu", "Cu", "Cu", "Cu"], "cell": [[5.144909, 0.0, 0.0], [2.572454, 4.455622, 0.0], [0.0, 0.0, 12.602402]], "positions": [[0.0, -0.0, -0.0], [1.286227, 2.227811, -0.0], [2.572455, -0.0, -0.0], [3.858682, 2.227811, -0.0], [1.322652, 0.763633, 2.244462], [2.572454, 2.928355, 2.244462], [3.822257, 0.763633, 2.244462], [5.144909, 2.970415, 2.151186], [2.572454, 1.485207, 4.284664], [3.86359, 3.710184, 4.24919], [5.144909, 1.490876, 4.24919], [6.426227, 3.710184, 4.24919], [3.858682, 2.227811, 6.301201], [2.572455, -0.0, 6.301201], [1.286227, 2.227811, 6.301201], [0.0, -0.0, 6.301201], [5.144909, 2.970415, 8.317738], [3.853773, 0.745438, 8.353212], [2.572454, 2.964746, 8.353212], [1.291136, 0.745438, 8.353212], [6.394712, 3.691989, 10.35794], [5.144909, 1.527267, 10.35794], [3.895106, 3.691989, 10.35794], [2.572454, 1.485207, 10.451215]]}}, {"cell": "close-packed stack, one Pb in layer 1 from a fault", "k_mesh": [17, 17, 6], "energy_eV": -164437.5455474753, "stress_GPa": [[-0.0842, -0.0024, -0.0026], [-0.0024, -0.0871, 0.0015], [-0.0026, 0.0015, -0.0397]], "total_site_moment_bohr_magnetons": 0.0, "start_made_by": "the ideal lattice", "start_angstrom": {"symbols": ["Pb", "Cu", "Cu", "Cu", "Cu", "Cu", "Cu", "Cu", "Cu", "Cu", "Cu", "Cu", "Cu", "Cu", "Cu", "Cu", "Cu", "Cu", "Cu", "Cu", "Cu", "Cu", "Cu", "Cu"], "cell": [[5.144909, 0.0, -0.0], [2.572454, 4.455622, -0.0], [-1.286227, 0.742604, 12.602402]], "positions": [[0.0, 0.0, 0.0], [1.286227, 2.227811, -0.0], [2.572454, 0.0, -0.0], [3.858682, 2.227811, -0.0], [1.286227, 0.742604, 2.1004], [2.572454, 2.970415, 2.1004], [3.858682, 0.742604, 2.1004], [5.144909, 2.970415, 2.1004], [2.572454, 1.485207, 4.200801], [3.858682, 3.713018, 4.200801], [5.144909, 1.485207, 4.200801], [6.431136, 3.713018, 4.200801], [3.858682, 2.227811, 6.301201], [5.144909, 4.455622, 6.301201], [1.286227, 2.227811, 6.301201], [2.572454, 4.455622, 6.301201], [5.144909, 2.970415, 8.401601], [3.858682, 0.742604, 8.401601], [2.572454, 2.970415, 8.401601], [1.286227, 0.742604, 8.401601], [1.286227, 3.713018, 10.502001], [-0.0, 1.485207, 10.502001], [3.858682, 3.713018, 10.502001], [2.572454, 1.485207, 10.502001]]}, "relaxed_by_dft_angstrom": {"symbols": ["Pb", "Cu", "Cu", "Cu", "Cu", "Cu", "Cu", "Cu", "Cu", "Cu", "Cu", "Cu", "Cu", "Cu", "Cu", "Cu", "Cu", "Cu", "Cu", "Cu", "Cu", "Cu", "Cu", "Cu"], "cell": [[5.144909, 0.0, 0.0], [2.572454, 4.455622, 0.0], [-1.286227, 0.742604, 12.602402]], "positions": [[-0.000593, 0.000342, 0.002734], [1.294723, 2.222906, -0.000266], [2.572104, 0.010469, 0.001812], [3.84944, 2.22288, 0.001812], [1.322964, 0.764414, 2.247339], [2.571934, 2.927694, 2.247339], [3.821953, 0.763809, 2.249109], [5.144979, 2.970374, 2.144739], [2.571744, 1.485617, 4.290086], [3.865372, 3.709155, 4.246359], [5.145642, 1.493115, 4.248512], [6.424654, 3.70843, 4.248512], [3.862518, 2.229476, 6.302978], [5.145385, 4.451467, 6.302978], [1.282557, 2.22993, 6.308215], [2.572253, 4.455738, 6.291215], [5.135478, 2.97586, 8.345291], [3.859591, 0.742079, 8.344534], [2.58148, 2.976556, 8.339562], [1.285422, 0.731717, 8.339562], [1.287349, 3.673751, 10.357565], [0.034568, 1.503869, 10.357565], [3.858362, 3.713203, 10.450323], [2.538843, 1.504613, 10.356138]]}}, {"cell": "close-packed stack, one Pb in layer 2 from a fault", "k_mesh": [17, 17, 6], "energy_eV": -164437.5045991501, "stress_GPa": [[-0.1403, 0.0074, 0.0004], [0.0074, -0.1317, -0.0002], [0.0004, -0.0002, -0.1311]], "total_site_moment_bohr_magnetons": 0.0, "start_made_by": "the ideal lattice", "start_angstrom": {"symbols": ["Cu", "Cu", "Cu", "Cu", "Pb", "Cu", "Cu", "Cu", "Cu", "Cu", "Cu", "Cu", "Cu", "Cu", "Cu", "Cu", "Cu", "Cu", "Cu", "Cu", "Cu", "Cu", "Cu", "Cu"], "cell": [[5.144909, 0.0, -0.0], [2.572454, 4.455622, -0.0], [-1.286227, 0.742604, 12.602402]], "positions": [[0.0, 0.0, 0.0], [1.286227, 2.227811, -0.0], [2.572454, 0.0, -0.0], [3.858682, 2.227811, -0.0], [1.286227, 0.742604, 2.1004], [2.572454, 2.970415, 2.1004], [3.858682, 0.742604, 2.1004], [5.144909, 2.970415, 2.1004], [2.572454, 1.485207, 4.200801], [3.858682, 3.713018, 4.200801], [5.144909, 1.485207, 4.200801], [6.431136, 3.713018, 4.200801], [3.858682, 2.227811, 6.301201], [5.144909, 4.455622, 6.301201], [1.286227, 2.227811, 6.301201], [2.572454, 4.455622, 6.301201], [5.144909, 2.970415, 8.401601], [3.858682, 0.742604, 8.401601], [2.572454, 2.970415, 8.401601], [1.286227, 0.742604, 8.401601], [1.286227, 3.713018, 10.502001], [-0.0, 1.485207, 10.502001], [3.858682, 3.713018, 10.502001], [2.572454, 1.485207, 10.502001]]}, "relaxed_by_dft_angstrom": {"symbols": ["Cu", "Cu", "Cu", "Cu", "Pb", "Cu", "Cu", "Cu", "Cu", "Cu", "Cu", "Cu", "Cu", "Cu", "Cu", "Cu", "Cu", "Cu", "Cu", "Cu", "Cu", "Cu", "Cu", "Cu"], "cell": [[5.144909, 0.0, 0.0], [2.572454, 4.455622, 0.0], [-1.286227, 0.742604, 12.602402]], "positions": [[-0.035809, -0.019588, -0.138118], [1.285286, 2.268616, -0.138118], [2.607127, -0.020018, -0.138606], [3.85859, 2.227864, -0.053218], [1.286315, 0.742553, 2.103013], [2.572949, 2.970129, 2.102141], [3.858709, 0.743359, 2.10251], [5.144268, 2.970013, 2.10251], [2.609799, 1.506466, 4.344822], [3.858943, 3.670047, 4.344822], [5.108145, 1.506433, 4.344498], [6.43122, 3.71297, 4.250186], [3.85939, 2.227402, 6.387289], [5.150682, 4.452289, 6.348321], [1.286097, 2.234015, 6.346814], [2.567016, 4.452633, 6.346814], [5.148582, 2.97175, 8.40298], [3.859362, 0.738755, 8.40298], [2.568876, 2.972481, 8.397816], [1.285601, 0.742965, 8.392509], [1.294854, 3.708038, 10.444703], [0.00047, 1.484936, 10.448325], [3.850339, 3.708825, 10.439511], [2.571915, 1.494529, 10.439511]]}}, {"cell": "close-packed stack, one Pb in layer 3 from a fault", "k_mesh": [17, 17, 6], "energy_eV": -164437.46926994406, "stress_GPa": [[-0.1599, 0.0024, -0.0004], [0.0024, -0.1571, 0.0002], [-0.0004, 0.0002, -0.2471]], "total_site_moment_bohr_magnetons": 0.0, "start_made_by": "the ideal lattice", "start_angstrom": {"symbols": ["Cu", "Cu", "Cu", "Cu", "Cu", "Cu", "Cu", "Cu", "Pb", "Cu", "Cu", "Cu", "Cu", "Cu", "Cu", "Cu", "Cu", "Cu", "Cu", "Cu", "Cu", "Cu", "Cu", "Cu"], "cell": [[5.144909, 0.0, -0.0], [2.572454, 4.455622, -0.0], [-1.286227, 0.742604, 12.602402]], "positions": [[0.0, 0.0, 0.0], [1.286227, 2.227811, -0.0], [2.572454, 0.0, -0.0], [3.858682, 2.227811, -0.0], [1.286227, 0.742604, 2.1004], [2.572454, 2.970415, 2.1004], [3.858682, 0.742604, 2.1004], [5.144909, 2.970415, 2.1004], [2.572454, 1.485207, 4.200801], [3.858682, 3.713018, 4.200801], [5.144909, 1.485207, 4.200801], [6.431136, 3.713018, 4.200801], [3.858682, 2.227811, 6.301201], [5.144909, 4.455622, 6.301201], [1.286227, 2.227811, 6.301201], [2.572454, 4.455622, 6.301201], [5.144909, 2.970415, 8.401601], [3.858682, 0.742604, 8.401601], [2.572454, 2.970415, 8.401601], [1.286227, 0.742604, 8.401601], [1.286227, 3.713018, 10.502001], [-0.0, 1.485207, 10.502001], [3.858682, 3.713018, 10.502001], [2.572454, 1.485207, 10.502001]]}, "relaxed_by_dft_angstrom": {"symbols": ["Cu", "Cu", "Cu", "Cu", "Cu", "Cu", "Cu", "Cu", "Pb", "Cu", "Cu", "Cu", "Cu", "Cu", "Cu", "Cu", "Cu", "Cu", "Cu", "Cu", "Cu", "Cu", "Cu", "Cu"], "cell": [[5.144909, 0.0, 0.0], [2.572454, 4.455622, 0.0], [-1.286227, 0.742604, 12.602402]], "positions": [[-0.00103, 0.000595, -0.082931], [1.28217, 2.230153, -0.044472], [2.573298, -0.004419, -0.043242], [3.86293, 2.22929, -0.043242], [1.248926, 0.721515, 1.961391], [2.572067, 3.013263, 1.961391], [3.895515, 0.721338, 1.962421], [5.144988, 2.970369, 2.053963], [2.571974, 1.485485, 4.202288], [3.858364, 3.713201, 4.200213], [5.144569, 1.48544, 4.201124], [6.430764, 3.713196, 4.201124], [3.895819, 2.249402, 6.442959], [5.144779, 4.412664, 6.442959], [1.249259, 2.249154, 6.443802], [2.572427, 4.455637, 6.349551], [5.144179, 2.970836, 8.485013], [3.864279, 0.739373, 8.443677], [2.573163, 2.977031, 8.44478], [1.280852, 0.738682, 8.44478], [1.289966, 3.711535, 10.499319], [0.003155, 1.482711, 10.499319], [3.856084, 3.714518, 10.507198], [2.570224, 1.486495, 10.490631]]}}], "run_times": ["r²SCAN equation of state in the DFT code (1 atoms): 16 s on 16 vCPUs (Intel Xeon).", "vibrations with the learned potential PET-OMat (108 atoms): 66 s on 16 vCPUs (Intel Xeon).", "search for sites, and vibrations, with the learned potential PET-OMat (108 atoms): 86 s on 16 vCPUs (AMD EPYC).", "r²SCAN relaxation, 4 runs (24 to 108 atoms): 39 to 130 s each on 16 vCPUs (AMD EPYC).", "r²SCAN relaxation, 4 runs (24 atoms): 69 to 490 s each on 60 vCPUs (AMD EPYC).", "search for states of lower symmetry with the learned potential PET-OMat (24 atoms): 20 s on 16 vCPUs (AMD EPYC)."]}